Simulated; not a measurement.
{"formula": "TiAlO3", "space_group": "P-1", "property": "random alloy", "of": {"alloy": "(Ti1-xAlx)2O3", "x": 0.5}, "method": {"name": "r²SCAN+U (U = 1.4 eV on Ti) on a special quasirandom cell of 60 atoms, at 0 K and without the entropy of mixing; the gap is HSE06's without spin–orbit coupling, from that cell's highest filled level to its lowest empty one", "program": "The DFT code, and icet 4.0 for the arrangement", "known_error": "In our tests on seven magnetic oxides of Ti or V, HSE06's gap was 0.9 to 2.2 eV wider than the measured one."}, "notes": ["The gap is that of one small arrangement, whose outermost levels may lie on a few atoms, so it can differ in a larger cell.", "HSE06 can hold up the moments of an open d shell, and open a false gap in a compound that is really a metal, or make a real gap far too wide.", "r²SCAN+U can choose the wrong magnetic order for an end member, or give one to a crystal that really has none.", "The distances are means over each shared site's 6 nearest atoms.", "Ti is spread evenly over 2 kinds of site, though real atoms may prefer one.", "The formation energy is relative to fcc Al, Ti's fitted energy and O₂'s fitted energy."], "caution": "Some of these results are doubtful; see the notes after them.", "structure": {"cell": {"a": 4.965, "b": 4.971, "c": 5.307, "alpha": 117.34, "beta": 89.87, "gamma": 119.79}, "sites": [[{"Ti": 0.5, "Al": 0.5}, "2i", 0.1447, 0.2982, 0.4449], [{"Ti": 0.5, "Al": 0.5}, "2i", 0.3499, 0.7062, 0.0593], ["O", "2i", 0.0535, 0.8051, 0.2486], ["O", "2i", 0.2537, 0.8108, 0.7544], ["O", "2i", 0.4459, 0.5017, 0.2499]], "relaxed_in": "r²SCAN+U", "starting_structure": "one between the relaxed Ti2O3 and Al2O3, both begun in the structure of Ti2O3, which is a measured one from the Crystallography Open Database"}, "values": {"band_gap_eV": 1.21, "mixing_energy_meV_per_atom": 59.6, "interaction_parameter_eV_per_shared_site": 0.596, "formation_energy_eV_per_atom": -3.206, "net_spin_moment_μB_per_atom": null, "mean_sizes_of_spin_moments_in_atomic_spheres_μB": {"Ti": 0.58}, "density_g_per_cm3": 4.23, "volume_Å3_per_atom": 9.65, "volume_above_vegards_law_percent": 0.3, "mean_nearest_neighbour_distances_Å": {"Ti–O": 2.05, "Al–O": 1.95}}, "ground_state": {"method": "r²SCAN+U", "program": "dft", "energy_above_hull_meV_per_atom": 65}, "notes_on_the_results": {"notes": ["Among measured and predicted phases the hull is of Al2O3 (R-3c) and Ti2O3 (Immm), and lies 5 meV per atom below the end members in this structure, from which the mixing energy is taken.", "The cell's spins were started in the antiferromagnetic order that was found for Ti2O3, with its ions' orbitals filled as in the end members. No other start was tried, so a lower state may exist, and a real alloy's spins may be disordered. The mixing energy is taken from each end member's own lowest state, which for Al2O3 has no moments.", "The cell's net moment of 0.03 μB per atom doesn't count as a value, since it depends on how this one arrangement shares the atoms between the two directions of spin.", "A U can give moments to a compound with one d electron that really has none, as it does the metal SrVO₃, and VO₂, whose ions really pair. An end member here has similarly small moments, so the alloy's values may share that doubt.", "The structure is the supercell's average, in Ti2O3's symmetry, and the atoms lie up to 0.24 Å from its sites. A learned potential took the relaxation's first steps, and DFT finished it.", "Another structure of this formula, one from the Materials Project in space group P1, lies 33 meV per atom below the crystal. That structure has a formation energy of −3.239 eV per atom and 9.6 Å³ per atom, and is listed with 10 atoms in its primitive cell. On its own mesh of k-points, that structure's gap is 1.1 eV in r²SCAN+U (a full calculation may find another magnetic order, and a gap that differs by about 1 eV)."]}, "run_times": {"this_property": ["r²SCAN+U single point, 41 runs: from 5 s (10 atoms, 5×5×5 k-mesh, light settings) to 4.4 min (10 atoms, 108 k-points, spin-polarised) on 4 vCPUs, summing to 38 min.", "r²SCAN+U single point, 7 runs (spin-polarised): from 17 s (20 atoms, 108 k-points, light settings) to 2.3 min (20 atoms, 256 k-points) on 16 vCPUs, summing to 7.0 min.", "r²SCAN+U single point (60 atoms, 80 k-points, spin-polarised): 25 min on 32 vCPUs (Intel Xeon).", "r²SCAN+U search for the lowest filling of the orbitals, 6 runs (spin-polarised, light settings): from 41 s to 6.0 min (both of those: 10 atoms, 3×3×3 k-mesh) on 4 vCPUs, summing to 13 min.", "r²SCAN+U relaxation, 16 runs: from 22 s (10 atoms, 108 k-points, spin-polarised, 7 steps) to 11 min (20 atoms, 98 k-points, spin-polarised, 18 steps) on 16 vCPUs, summing to 44 min.", "r²SCAN+U relaxation (60 atoms, 36 k-points, spin-polarised, 4 steps): 19 min on 32 vCPUs (AMD EPYC).", "r²SCAN+U single point with band energies, 3 runs (20 atoms, 256 k-points, spin-polarised): from 1.9 min (bands at 41 k-points) to 2.8 min (bands at 306 k-points) on 16 vCPUs (Intel Xeon), summing to 6.6 min.", "r²SCAN+U single point with band energies, 2 runs (60 atoms, 80 k-points, spin-polarised): 22 min (bands at 30 k-points) and 36 min (bands at 113 k-points) on 32 vCPUs.", "The learned potential PET-MAD, first guess at the structure, which DFT may not use (20 atoms): 19 s on 4 vCPUs (Intel Xeon).", "r²SCAN single point, 3 runs (20 atoms): from 3 s (240 k-points) to 10 s (75 k-points, spin-polarised) on 16 vCPUs (AMD EPYC), summing to 19 s.", "r²SCAN single point (10 atoms, 448 k-points): 3 s on 4 vCPUs (AMD EPYC).", "r²SCAN relaxation, 3 runs (20 atoms): from 6 s (32 k-points, 2 steps) to 21 s (75 k-points, 9 steps) on 16 vCPUs, summing to 44 s.", "r²SCAN single point with band energies, 2 runs (10 atoms, 448 k-points): 5 s (bands at 101 k-points) and 5 s (bands at 3 k-points) on 4 vCPUs.", "The learned potential PET-OMat, relaxations of the shaken end members, with the choice of their supercell (60 atoms): 27 s on 4 vCPUs (Intel Xeon).", "icet and the learned potential PET-OMat, search for a special quasirandom structure, and its relaxation to start DFT from (60 atoms): 37 s on 4 vCPUs (Intel Xeon).", "r²SCAN+U relaxation, with its SCF unconverged, 3 runs (60 atoms, 36 k-points, spin-polarised): 7.6 to 9.8 min each on 16 vCPUs, summing to 26 min.", "r²SCAN+U relaxation, unconverged, 2 runs (60 atoms, 36 k-points, spin-polarised, 6 steps): 26 to 34 min each on 32 vCPUs (AMD EPYC).", "r²SCAN+U single point, with its SCF unconverged (60 atoms, 80 k-points, spin-polarised): 19 min on 16 vCPUs (AMD EPYC).", "r²SCAN+U single point with band energies, with its SCF unconverged, 2 runs (60 atoms, 80 k-points, spin-polarised): 17 min (bands at 30 k-points) and 19 min (bands at 113 k-points) on 16 vCPUs (AMD EPYC).", "HSE06 single point with band energies, with its SCF unconverged, 2 runs (60 atoms, 3×3×3 k-mesh, bands at 3 k-points, spin-polarised): 5.9 to 12 min each on 32 vCPUs (AMD EPYC).", "PBEsol+U single point, 2 runs (60 atoms, 8 k-points, spin-polarised): 42 to 59 s each on 16 vCPUs (AMD EPYC).", "PBEsol+U search for the lowest filling of the orbitals (60 atoms, 8 k-points, spin-polarised, light settings): 6.5 min on 16 vCPUs (AMD EPYC).", "HSE06 single point with band energies (60 atoms, 3×3×3 k-mesh, bands at 3 k-points, spin-polarised): 98 min on 32 vCPUs (AMD EPYC).", "Together these used 191 vCPU-hours.", "Its runs, timed or not, include those on its pure end members."]}}